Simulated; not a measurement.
{"formula": "CsPbPS4", "space_group": "Pnma", "property": "dielectric response", "method": {"name": "r²SCAN perturbation theory for the field, and r²SCAN+rVV10 finite displacements for the vibrations, at 0 K", "program": "dft", "known_error": "In our tests of r²SCAN on salts of Pb or Bi, without spin–orbit coupling, no electronic permittivity under 10 was compared with a measurement."}, "notes": ["The indices and the reflectance, at normal incidence, hold well below the gap and above the vibrations, and the polarisability is by Clausius and Mossotti's relation. A single permittivity is a mean over directions, and the single index and the reflectance follow from the mean electronic permittivity. The principal indices are listed lowest first, and the birefringence is their spread.", "Tensors have x along a and y in the plane of a and b, and a Born tensor is that of the atom at its site's listed position, with a row for each direction of the field. An element's sites are numbered in the structure's order.", "The listed frequencies are harmonic, at Γ and transverse, with each degenerate set given once, and a negative one is imaginary. Stability away from Γ wasn't calculated.", "The remaining notes are on the crystal's structure and ground state.", "The gap in r²SCAN+rVV10 is typically 20 to 30% too narrow, by our tests.", "With spin–orbit coupling a gap in r²SCAN+rVV10 is usually too narrow, so it needn't be nearer the real one than the gap without."], "values": {"static_permittivity": null, "electronic_permittivity": 4.94, "ionic_permittivity": null, "refractive_index": 2.22, "principal_refractive_indices": [2.038, 2.263, 2.357], "birefringence": 0.319, "reflectance_below_the_gap": 0.144, "electronic_polarisability_Å3_per_formula_unit": 26.2, "static_permittivity_tensor": null, "electronic_permittivity_tensor": [[4.15, 0, 0], [0, 5.12, 0], [0, 0, 5.56]], "born_charges_e": [{"site": "Cs", "mean": 1.47, "tensor": [[1.88, 0, 0.14], [0, 1.33, 0], [0.09, 0, 1.19]]}, {"site": "Pb", "mean": 3.3, "tensor": [[2.3, 0, 0.08], [0, 3.26, 0], [-0.11, 0, 4.34]]}, {"site": "P", "mean": 2.42, "tensor": [[1.28, 0, -0.47], [0, 2.75, 0], [0.26, 0, 3.23]]}, {"site": "S1", "mean": -1.88, "tensor": [[-1.4, 0, 0.04], [0, -1.55, 0], [0.32, 0, -2.69]]}, {"site": "S2", "mean": -1.64, "tensor": [[-1.57, 0, 0.25], [0, -0.94, 0], [0.14, 0, -2.43]]}, {"site": "S3", "mean": -1.83, "tensor": [[-1.25, -0.04, -0.11], [-0.12, -2.42, -0.28], [0, -0.21, -1.82]]}], "infrared_active_frequencies_cm-1": [-36, 11, 28, 36, 42, 53, 69, 77, 91, 92, 104, 109, 130, 135, 150, 150, 199, 223, 224, 253, 257, 258, 280, 282, 422, 422, 534, 537, 542, 568, 571], "permittivity_that_each_adds": null, "other_optical_frequencies_cm-1": [-38, 23, 24, 26, 27, 31, 37, 44, 44, 51, 54, 54, 57, 62, 72, 97, 98, 99, 99, 106, 117, 117, 124, 124, 132, 133, 134, 137, 137, 192, 193, 199, 210, 210, 250, 250, 253, 258, 258, 283, 284, 422, 422, 528, 529, 530, 530, 533, 560, 567], "highest_polar_longitudinal_frequency_cm-1": 587}, "structure": {"cell": {"a": 17.941, "b": 6.77, "c": 6.357}, "sites": [["Cs", "4c", 0.2066, 0.25, 0.0453], ["Pb", "4c", 0.484, 0.25, 0.7907], ["P", "4c", 0.4057, 0.25, 0.2815], ["S", "4c", 0.0181, 0.25, 0.1544], ["S", "4c", 0.3439, 0.25, 0.5492], ["S", "8d", 0.1169, 0.5055, 0.6028]], "relaxed_in": "r²SCAN+rVV10", "starting_structure": "a measured one from the Crystallography Open Database"}, "ground_state": {"method": "r²SCAN+rVV10", "program": "dft", "energy_above_hull_meV_per_atom": 0, "magnetic_order": "none"}, "notes_on_the_results": {"notes": ["The static permittivity is too unsure to count as a result. A vibration at Γ is imaginary, at 38i cm⁻¹, so in r²SCAN+rVV10 the crystal would distort, unless zero-point motion or heat holds it. The ions' response holds only at a minimum. Moving the atoms along the vibration at 38i cm⁻¹ would lower the space group to P2_12_12_1. From the electrons and the real vibrations alone, the static permittivity would be 7.90 along a, 9.04 along b and 18.0 along c, with a mean of 11.6. That leaves out a polar vibration that came out imaginary or at zero, so a real crystal's value may be far higher for a field along that vibration's dipole.", "The lowest optical vibration's kinetic energy is 51% S and 40% Pb, and the highest one's 65% P and 35% S.", "By site, the lowest vibration's kinetic energy is 40% Pb and 40% S1.", "The structure's symmetry forbids piezoelectricity."]}, "run_times": {"this_property": ["r²SCAN+rVV10 finite-difference Γ-point phonons with their ground state (28 atoms, 18 k-points): 2.7 min on 16 vCPUs (Intel Xeon).", "r²SCAN DFPT permittivity and Born charges with their ground state (28 atoms, 18 k-points, further k-points of its own for the field's response): 47 s on 16 vCPUs (AMD EPYC).", "Together these used 55 vCPU-minutes."]}}